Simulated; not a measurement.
{"formula": "Mo3Si", "space_group": "Pm-3n", "property": "the elastic constants, and the bulk, shear and Young's moduli", "method": {"name": "small strains, starting from the crystal as relaxed in LDA", "program": "our DFT code", "run_in": "LDA", "as_run": ["Our DFT code strained the relaxed crystal, in LDA."], "in_general": "The cell is strained slightly along each independent direction, its atoms are relaxed, and the elastic constants are read from the stresses, in the ground state's own method and magnetic order. The moduli are Hill's means for a dense polycrystal at 0 K. They say how a perfect crystal gives at first, and nothing of when it yields or breaks. Our DFT code, VASP or ABINIT gives the forces and stresses, and our own scripts fit the constants to them. Outside our DFT code they also relax the atoms, and they correct VASP's stress for its cutoff."}, "notes": ["Our DFT code strained the relaxed crystal, in LDA."], "values": {"bulk_modulus_in_GPa": 280, "shear_modulus_in_GPa": 141, "Young's_modulus_in_GPa": 363}, "structure": {"cell": {"a": 4.834}, "sites": [["Mo", "6c", 0.25, 0, 0.5], ["Si", "2a", 0, 0, 0]], "relaxed_in": "LDA", "starting_structure": "a measured one from the Crystallography Open Database"}, "notes_on_the_results": {"notes": ["Elastic constants in GPa (atoms relaxed under strains of about 2%): C₁₁ = 520, C₁₂ = 160, C₄₄ = 120.", "A polycrystal, by Hill's mean: bulk modulus 280 GPa, shear modulus 141 GPa, Young's modulus 363 GPa, Poisson's ratio 0.28."]}, "run_times": {"this_calculation": ["Our DFT code, LDA relaxation in a fixed cell for the elastic constants, 2 runs (8 atoms, 14×14×14 k-mesh, 4 steps): 24 to 32 s each on 16 vCPUs (AMD EPYC)."]}}